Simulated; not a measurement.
{"formula": "Cu3Se2Br", "space_group": "Cc", "property": "electric field gradients and quadrupole couplings", "method": {"name": "r²SCAN", "program": "dft", "known_error": "In our tests on 74 crystals, 83 quadrupole couplings of various elements lay typically 10% from the measured ones, and within 25% four times in five, though small ones can be far off."}, "notes": ["The gradients are for atoms at rest. Vzz is the tensor's principal value of largest size. A coupling is the size of eQVzz/h, for the isotope's tabulated quadrupole moment Q (Stone, IAEA, INDC(NDS)-0833, 2021). A site's number counts its element's sites in the structure's order.", "The remaining notes are on the crystal's structure and ground state.", "r²SCAN binds monovalent Cu in halides too weakly against divalent Cu and the metal, by 0.3 to 0.5 eV for each Cu atom in our tests against measurement. So it makes the real CuCl, CuBr and CuI unstable, and halides with less Cu too stable."], "caution": "Some of these results are doubtful; see the notes after them.", "structure": {"cell": {"a": 6.806, "b": 11.788, "c": 6.699, "beta": 109.18}, "sites": [["Cu", "4a", 0, 0.0852, 0], ["Cu", "4a", 0.034, 0.2391, 0.5051], ["Cu", "4a", 0.0414, 0.4056, 0.0218], ["Se", "4a", 0.3983, 0.2513, 0.6349], ["Se", "4a", 0.4008, 0.4185, 0.1313], ["Br", "4a", 0.3962, 0.0829, 0.1298]], "relaxed_in": "r²SCAN", "starting_structure": "a calculated one from the Alexandria database"}, "values": {"sites": {"Cu1": {"Vzz_1e21_V_per_m2": -1.35, "asymmetry": 0.44, "Vzz_axis": "at 43° to its shortest bond (to Se)", "isotope": "63Cu", "quadrupole_coupling_size_MHz": 7.2, "highest_NQR_line_MHz": 3.71}, "Cu2": {"Vzz_1e21_V_per_m2": -1.47, "asymmetry": 0.26, "Vzz_axis": "at 60° to its shortest bond (to Se)", "isotope": "63Cu", "quadrupole_coupling_size_MHz": 7.82, "highest_NQR_line_MHz": 3.95}, "Cu3": {"Vzz_1e21_V_per_m2": 0.93, "asymmetry": 0.24, "Vzz_axis": "at 87° to its shortest bond (to Se)", "isotope": "63Cu", "quadrupole_coupling_size_MHz": 4.96, "highest_NQR_line_MHz": 2.5}, "Se1": {"Vzz_1e21_V_per_m2": 4.17, "asymmetry": 0.64}, "Se2": {"Vzz_1e21_V_per_m2": -7.78, "asymmetry": 0.3}, "Br": {"Vzz_1e21_V_per_m2": -2.81, "asymmetry": 0.24, "isotope": "79Br", "quadrupole_coupling_size_MHz": 21.0, "highest_NQR_line_MHz": 10.6}}}, "ground_state": {"method": "r²SCAN", "program": "dft", "energy_above_hull_meV_per_atom": 16, "magnetic_order": "none"}, "notes_on_the_results": {"notes": ["At Cu1, a coarser mesh of k-points changes the gradient by 8%.", "At Cu3, a coarser mesh of k-points changes the gradient by 9%.", "By Löwdin's projections, Cu1's d orbitals hold 9.66 electrons, and dxy + dx²−y² − (dxz + dyz)/2 − dz² is −0.07, with z along the axis of Vzz; Cu2's d orbitals hold 9.67 electrons, and dxy + dx²−y² − (dxz + dyz)/2 − dz² is −0.11, with z along the axis of Vzz; Cu3's d orbitals hold 9.72 electrons, and dxy + dx²−y² − (dxz + dyz)/2 − dz² is +0.01, with z along the axis of Vzz. These counts move charge from anions to cations, so they compare only between sites with like neighbours, and to about 0.03 electron. A positive imbalance makes Vzz more positive, but uneven p orbitals, which aren't counted, often outweigh it.", "At Se1, Se2 and Br, a coarser mesh of k-points may change the gradient by up to a quarter, or by 0.04 × 10²¹ V/m² where it is small."]}, "run_times": {"this_property": ["r²SCAN single point with electric field gradients, 2 runs (12 atoms): 39 s (360 k-points) and 81 s (768 k-points) on 16 vCPUs (Intel Xeon).", "r²SCAN single point (12 atoms, 360 k-points): 69 s on 16 vCPUs (Intel Xeon).", "Together these used 50 vCPU-minutes."]}}